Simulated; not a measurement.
{"formula": "RbMn(PO4)2", "space_group": "P-1", "property": "effective masses", "method": {"name": "r²SCAN+U without spin–orbit coupling or phonons, as the bare bands' conductivity masses, averaged over each edge's carriers at 300 K", "program": "The DFT code and BoltzTraP2 26.3.1"}, "notes": ["A carrier's mass is the harmonic mean over directions.", "The distance to the next band is the least at one k-point, among the states within 0.1 eV of the edge.", "A density-of-states mass is that of one band with both spins which would hold as many carriers.", "The moments are held in their order, which a real crystal may have lost at 300 K. Another order, even of nearly the same energy, can halve or double a heavy mass.", "These masses can depend strongly on the U, and with the same U two codes differed by a quarter in one of our tests. Real carriers in such a crystal may hop as small polarons, which are left out.", "Coordinates of k are in the reciprocal axes of the conventional cell.", "The remaining notes are on the crystal's structure and ground state.", "In our tests on oxides, the gap in r²SCAN with a U missed measured ones by 0.5 eV on average, and was about as often too wide as too narrow.", "r²SCAN+U can choose the wrong magnetic order, or give one to a crystal that really has none."], "caution": "Some of these results are doubtful; see the notes after them.", "values": {"electron_mass_mₑ": 3.0, "electron_masses_by_direction_mₑ": {"at 23° from [1−11]": 1.6, "at 16° from [11−1]": 2.7, "at 29° from the normal to the ac plane": 31}, "electron_density_of_states_mass_mₑ": 2.4, "effective_density_of_conduction_states_at_300_K_per_cm3": 9.2e+19, "conduction_bottom_at": "zone-boundary point k = (0, 0, 0.5)", "distance_to_the_next_conduction_band_of_its_spin_eV": 1.78, "distance_to_the_conduction_bottom_of_the_other_spin_eV": 2.66, "hole_mass_mₑ": 3.3, "hole_masses_by_direction_mₑ": {"at 10° from [01−1]": 1.8, "at 20° from [111]": 4.8, "at 22° from [1−10]": 7.4}, "hole_density_of_states_mass_mₑ": 4.6, "effective_density_of_valence_states_at_300_K_per_cm3": 2.5e+20, "valence_top_at": "near k = (0.63, 0.34, −0.21)", "distance_to_the_next_valence_band_of_its_spin_eV": 0.01, "distance_to_the_valence_top_of_the_other_spin_eV": 0.24}, "structure": {"cell": {"a": 4.713, "b": 4.751, "c": 8.533, "alpha": 87.01, "beta": 88.11, "gamma": 60.48}, "sites": [["Rb", "1a", 0, 0, 0], ["Mn", "1b", 0, 0, 0.5], ["P", "2i", 0.3515, 0.35, 0.3106], ["O", "2i", 0.0698, 0.679, 0.3594], ["O", "2i", 0.3186, 0.693, 0.6376], ["O", "2i", 0.3226, 0.0595, 0.3915], ["O", "2i", 0.337, 0.3174, 0.1374]], "relaxed_in": "r²SCAN+U (U = 1.7 eV on Mn)", "starting_structure": "a calculated one from the Open Quantum Materials Database"}, "ground_state": {"method": "r²SCAN+U", "program": "dft", "energy_above_hull_meV_per_atom": 92, "magnetic_order": "ferromagnetic"}, "notes_on_the_results": {"notes": ["The valence band comes within 0.02 eV of its top at the zone-boundary point k = (0, 0, 0.5) too.", "The gap of these bands, 0.20 eV, is well under HSE06's, 0.67, but HSE06 can overstate the gaps of such compounds, so either may be the nearer.", "The real crystal may be a metal, without these band edges.", "The remaining notes are on the crystal's structure and ground state.", "The crystal's relaxation began in space group P-3 with 12 atoms in the primitive cell, and didn't keep that symmetry."], "on_the_method": {"known_error": "We have no test on magnets or on bands as narrow as its holes', whose masses depend strongly on the functional and the U, and whose real carriers often hop as small polarons."}}, "run_times": {"this_property": ["r²SCAN+U single point with band energies, 6 runs (12 atoms, 256 k-points, spin-polarised): from 15 s (bands at 181 k-points) to 31 s (bands at 320 k-points) on 16 vCPUs, summing to 2.0 min.", "BoltzTraP2, band interpolation and Boltzmann transport (12 atoms, 6 bands, 702 irreducible k-points): 12 s on 4 vCPUs (AMD EPYC).", "Together these used 34 vCPU-minutes."]}}